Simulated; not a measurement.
{"formula": "LaY3", "space_group": "P6_3/mmc", "property": "orbital make-up of the electronic states", "method": {"name": "r²SCAN, with Löwdin's projections of the states", "program": "our DFT code", "known_error": "In our tests on 61 crystals, our DFT code and VASP agreed within 0.05 eV on a centre and 1 point on a share nine times in ten, but another choice of orbitals often changes a share by 10 to 60% of itself, and typically moves a centre by 0.1 eV, or by 0.3 for an early metal's d and 0.7 for a metal's p."}, "notes": ["Our DFT code projects the states on free atoms' orbitals, made orthogonal by Löwdin's method, and our own script averages over energy, so counts and shares are approximate.", "A shell's centre is the mean energy of the middle 80% of its filled states, over all its element's atoms, and its marks are the means around their 10% and 90% points. Its count includes its share of the bonds, so a formally empty shell has one too.", "Energies are from the Fermi level, and states are counted down to −12 eV, or −17 for La 5d and Y 4d. A shell may have gaps between its marks, so its centre is a mean and needn't be a level. Weight in a distant band can pull a mark far out, and the centre too.", "Densities of states are of both spins, and are converged to about 5%, except beside narrow peaks and in dips. Those at the Fermi level are averaged over about 0.1 eV, so beside a steep edge they take in its tail.", "The rest of the states lies in shells that aren't named, such as most elements' outer s, or in no orbital, as between the atoms. Most metals' empty p shells aren't projected on, so their neighbours' counts and shares take in part of that weight.", "The d shells of La and Y are wide enough to take in part of the neighbours' states, so their weight in the filled states and at the Fermi level can be too high.", "The f shell of La is empty in the free atom, so its count is mixed in from other states, and its weight in the filled states and at the Fermi level depends much on the projection.", "The remaining notes are on the crystal's structure and ground state.", "r²SCAN can give a metal moments that are too large, or that the real one lacks, and can choose the wrong order."], "caution": "The crystal's structure or ground state is in some doubt; see the notes after the results.", "values": {"filled_shells": {"La 5d": {"electrons_per_atom": 2.5, "centre_eV": -1.06, "lower_mark_eV": -2.1, "upper_mark_eV": -0.3}, "La 4f": {"electrons_per_atom": 0.1, "centre_eV": -0.6, "lower_mark_eV": -1.4, "upper_mark_eV": -0.1}, "Y 4d": {"electrons_per_atom": 1.9, "centre_eV": -0.94, "lower_mark_eV": -2.0, "upper_mark_eV": -0.2}}, "states_at_the_fermi_level_per_eV_per_atom": 0.92, "mean_states_per_eV_per_atom_in_ranges_from_the_fermi_level": {"−1.5 to 0 eV": 1.27, "−0.3 to 0 eV": 1.0, "0 to 0.3 eV": 1.06, "0 to 1.5 eV": 1.62}, "shares_at_the_fermi_level_percent": {"Y 4d": 61, "La 5d": 25, "La 4f": 2, "the rest": 12}, "states_at_the_fermi_level_per_eV_per_atom_of_its_element": {"La 5d": 0.92, "La 4f": 0.082, "Y 4d": 0.75}}, "structure": {"cell": {"a": 7.411, "c": 5.933}, "sites": [["La", "2c", "1/3", "2/3", 0.25], ["Y", "6h", 0.8368, 0.6736, 0.25]], "relaxed_in": "r²SCAN", "starting_structure": "a calculated one from the Alexandria database"}, "ground_state": {"method": "r²SCAN", "program": "our DFT code", "energy_above_hull_meV_per_atom": 26, "magnetic_order": "ferromagnetic", "kind_of_order_is_decided_in_this_method": false}, "notes_on_the_results": {"notes": ["Within 1.5 eV of the Fermi level the density of states, per eV and atom and averaged over about 0.1 eV, is highest (2.18) at +1.40 eV. Within 1.5 eV of the Fermi level it is lowest (0.92) at the Fermi level.", "The remaining notes are on the crystal's structure and ground state.", "Learned potentials relaxed some other structures of this formula and put them higher, and DFT didn't calculate them, so one may still be lower.", "The magnetic order is undecided, since the lowest states are too close to rank with confidence."]}, "run_times": {"this_property": ["Our DFT code, r²SCAN single point with density of states (8 atoms, 6×6×6 k-mesh, 1,100-point k-mesh for the density of states, spin-polarised): 33 s on 16 vCPUs (AMD EPYC)."]}}